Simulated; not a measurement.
{"formula": "LaBiCl6", "space_group": "C2/m", "property": "orbital make-up of the electronic states", "method": {"name": "r²SCAN+rVV10, with Löwdin's projections of the states", "program": "our DFT code", "known_error": "In our tests on 61 crystals, our DFT code and VASP agreed within 0.05 eV on a centre and 1 point on a share nine times in ten, but another choice of orbitals often changes a share by 10 to 60% of itself, and typically moves a centre by 0.1 eV, or by 0.3 for an early metal's d and 0.7 for a metal's p."}, "notes": ["Our DFT code projects the states on free atoms' orbitals, made orthogonal by Löwdin's method, and our own script averages over energy, so counts and shares are approximate.", "A shell's centre is the mean energy of the middle 80% of its filled states, over all its element's atoms, and its marks are the means around their 10% and 90% points. Its count includes its share of the bonds, so a formally empty shell has one too.", "Energies are from the valence-band top, and states are counted down to −12 eV, or −17 for La 5d, Bi 6s, Bi 6p and Cl 3p. A shell may have gaps between its marks, so its centre is a mean and needn't be a level. Weight in a distant band can pull a mark far out, and the centre too.", "The shares of the highest filled and the lowest empty state are means over any states that are degenerate with them. Those within 0.3 eV can differ, since a flatter band nearby can outweigh that state.", "The rest of the states lies in shells that aren't named, such as most elements' outer s, or in no orbital, as between the atoms. Most metals' empty p shells aren't projected on, so their neighbours' counts and shares take in part of that weight.", "The d shell of La is wide enough to take in part of the neighbours' states, so its weight in the filled states can be too high.", "The f shell of La is empty in the free atom, so its count is mixed in from other states, and its weight in the filled states depends much on the projection.", "r²SCAN puts the empty f levels of La too low, so their share of the lowest empty states can be too high.", "These states are calculated without spin–orbit coupling, which would split Bi 6p.", "The remaining notes are on the crystal's structure and ground state.", "Without spin–orbit coupling, the gap in r²SCAN+rVV10 of a compound of Pb, Bi or Po can be far wider than the real one, as it is in PbTe and Bi₂Te₃.", "With spin–orbit coupling a gap in r²SCAN+rVV10 is usually too narrow, so it needn't be nearer the real one than the gap without."], "structure": {"cell": {"a": 6.873, "b": 10.916, "c": 6.855, "beta": 105.53}, "sites": [["La", "2a", 0, 0, 0], ["Bi", "2d", 0, 0.5, 0.5], ["Cl", "4i", 0.2425, 0, 0.7364], ["Cl", "8j", 0.2368, 0.3328, 0.7487]], "relaxed_in": "r²SCAN+rVV10", "starting_structure": "a calculated one from the Alexandria database"}, "values": {"filled_shells": {"La 5d": {"electrons_per_atom": 1.5, "centre_eV": null, "lower_mark_eV": null, "upper_mark_eV": -0.9}, "La 4f": {"electrons_per_atom": 0.2, "centre_eV": -1.11, "lower_mark_eV": -2.3, "upper_mark_eV": -0.4}, "Bi 6s": {"electrons_per_atom": 2.0, "centre_eV": -8.69, "lower_mark_eV": -12.8, "upper_mark_eV": -1.2}, "Bi 6p": {"electrons_per_atom": 1.8, "centre_eV": null, "lower_mark_eV": null, "upper_mark_eV": -2.8}, "Cl 3p": {"electrons_per_atom": 5.4, "centre_eV": -1.48, "lower_mark_eV": -3.0, "upper_mark_eV": -0.6}}, "shares_within_0.3_eV_of_the_valence_band_top_percent": {"Cl 3p": 80, "Bi 6s": 14, "La 5d": 3, "La 4f": 1, "the rest": 1}, "shares_within_0.3_eV_of_the_conduction_band_bottom_percent": {"La 4f": 48, "Bi 6p": 31, "Cl 3p": 8, "La 5d": 5, "the rest": 7}, "shares_of_the_highest_filled_state_percent": {"Cl 3p": 81, "Bi 6s": 15, "La 4f": 2, "the rest": 1}, "shares_of_the_lowest_empty_state_percent": {"Bi 6p": 48, "La 4f": 17, "La 5d": 10, "Cl 3p": 10, "the rest": 15}}, "ground_state": {"method": "r²SCAN+rVV10", "program": "our DFT code", "energy_above_hull_meV_per_atom": 104, "magnetic_order": "none"}, "notes_on_the_results": {"notes": ["Part of La 5d lies far down, among the s bands, which pull its lower mark down to −13.9 eV, and can pull its centre too, which comes out at −3.71 eV, so neither is given as a value.", "Part of Bi 6p lies far down, among the s bands, which pull its lower mark down to −13.7 eV, and can pull its centre too, which comes out at −4.53 eV, so neither is given as a value."]}, "run_times": {"this_property": ["Our DFT code, r²SCAN+rVV10 single point with density of states (8 atoms, 100 k-points, 900-point k-mesh for the density of states): 36 s on 16 vCPUs (Intel Xeon)."]}}